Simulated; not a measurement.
{"material": "amorphous Zr₅₀Bi₂₅Ti₂₅ oxide", "nominal_atomic_percent": {"Bi": 8.7, "O": 65.22, "Ti": 8.7, "Zr": 17.39}, "how_its_cells_were_made": "The learned potential PET-MAD-S 1.6 cooled 6 melts of about 100 atoms (starting temperature 3700 to 4400 K) at 82 to 96 K/ps, with its pressure corrected to DFT's, to 45% of their starting temperature, and then to 300 K in a few ps. VASP, in r²SCAN+rVV10 without spin, then relaxed each glass's atoms and volume at 0 K. Springs kept the hot anions from pairing. So fast a quench leaves more disorder than a real glass has, and the composition may really crystallise or unmix.", "cells": 6, "density": {"method": "The volume that VASP's r²SCAN+rVV10 gave after the learned potential's quench.", "known_error": "It was 4% from the measured density (root mean square) in 45 oxide glasses and dense films.", "g_per_cm3": 6.16}, "thermal_conductivity": {"method": "Calculated by the harmonic theory of Allen and Feldman, in r²SCAN+rVV10 without spin, by our plane-wave PAW DFT code. That relaxed each cell's atoms again at its volume, to 0.003 eV/Å, and found its force constants by perturbation theory, at 500 eV and Γ. They were interpolated to 4×4×4 wavevectors, with the long-ranged forces of the Born charges. A mode's diffusivity sums its couplings to the others by the heat flux, and we gave that sum's delta function a Gaussian's standard deviation of 1 to 1.1 meV, which is four spacings of the lower half of the modes. The modes have Bose–Einstein statistics, and the structure is frozen at every temperature. Anharmonicity, the long free paths of sound waves, any electrons' heat and a film's interfaces are left out.", "known_error": "It usually reads low, and it failed its check on films. For about 55 bulk oxide glasses at room temperature, it gave a median 0.8 of the measured value, and 0.65 to 1.1 for eight in ten. About a quarter of those were measured as diffusivities, which we multiplied by our own heat capacities. For 19 oxide and nitride films the median was 0.8 too, but that range was 0.5 to 1.6, and it predicted the changes between one laboratory's films no better than assuming none. In–Zn and In–Ga–Zn oxides read 0.45 to 0.75, and no oxide of Hf or Zr could be checked. Other temperatures are nearly unchecked, and the cold values can be much lower still, as Si₃N₄'s was at 100 K.", "numerical_tests": "In tests on three to fourteen oxide cells each, other k-points, a higher cutoff or HSE06 moved the value at 300 K by under 2%. Twice the atoms moved Al₂O₃'s by 2%, and SiO₂'s by −1 ± 8%. VASP's force constants, with our own sum, agreed within 3% in two cells.", "cautions": ["Some of these results are doubtful; see the notes after them."], "at_300_k_w_per_m_k": 0.847, "its_standard_error_over_the_cells": 0.01, "by_cell_at_300_k_w_per_m_k": {"1": 0.861, "2": 0.812, "3": 0.897, "4": 0.853, "5": 0.826, "6": 0.83}, "thermal_diffusivity_at_300_k_mm2_per_s": 0.348, "by_temperature_w_per_m_k": {"100 K": 0.389, "150 K": 0.563, "200 K": 0.692, "250 K": 0.783, "300 K": 0.847, "400 K": 0.925, "500 K": 0.968, "600 K": 0.994}, "notes_on_the_results": {"cautions": ["In cell 3, some interpolated modes away from Γ are imaginary, and are left out."]}}, "minimum_thermal_conductivity": {"method": "Cahill and Pohl's formula, for comparison, with the speeds of sound from Voigt's averages of VASP's r²SCAN+rVV10 elastic constants. For those a learned potential proposed how the ions follow a strain.", "known_error": "For about 75 oxides and nitrides, the value at 300 K was a median 1.0 times the measured one, and 0.7 to 1.6 for eight in ten. Such cells' Young's moduli average about a fifth under the measured ones, so the speeds are probably a tenth low.", "longitudinal_and_transverse_speeds_km_per_s": [4.93, 2.61], "at_300_k_w_per_m_k": 0.91, "at_high_temperature_w_per_m_k": 1.0}, "thermodynamics": {"method": "Our harmonic sums over the same r²SCAN+rVV10 modes of our DFT code, at constant volume.", "known_error": "They weren't checked against measurements. They leave out anharmonicity, expansion, the glass transition and the configurational entropy.", "heat_capacity_j_per_g_k": {"100 K": 0.164, "150 K": 0.249, "200 K": 0.314, "250 K": 0.361, "300 K": 0.396, "400 K": 0.438, "500 K": 0.462, "600 K": 0.477}, "vibrational_entropy_at_300_k_j_per_k_and_mole_of_atoms": 20.5, "zero_point_energy_mev_per_atom": 65.5}, "vibrations": {"method": "Our sums over the same harmonic r²SCAN+rVV10 modes and Allen–Feldman diffusivities of our DFT code, with the cells pooled. A participation ratio is 1 where all atoms share a mode's energy equally.", "known_error": "They weren't checked against measurements. In four cells of various glasses, VASP's wavenumbers agreed within about 5 cm⁻¹ (root mean square). So small a cell describes the lowest band poorly, and overstates a localised mode's participation ratio.", "columns": ["per cent of the modes", "their mean diffusivity in mm²/s", "per cent of the conductivity at 300 K", "their mean participation ratio at Γ", "per cent of the infrared intensity at Γ, by the Born charges of every cell"], "by_wavenumber_per_cm": {"0 to 50": [2.3, 0.644, 5.4, 0.1, 0.3], "50 to 100": [8.2, 0.366, 11.1, 0.16, 1.3], "100 to 150": [8.1, 0.394, 11.6, 0.32, 2.5], "150 to 200": [8.7, 0.383, 11.7, 0.39, 4.2], "200 to 250": [9.0, 0.355, 10.9, 0.4, 7.8], "250 to 300": [8.6, 0.345, 9.6, 0.42, 12.0], "300 to 350": [8.3, 0.331, 8.5, 0.42, 11.8], "350 to 400": [7.5, 0.322, 7.0, 0.4, 12.9], "400 to 450": [7.7, 0.323, 6.7, 0.37, 13.0], "450 to 500": [7.2, 0.301, 5.4, 0.36, 9.4], "500 to 550": [6.5, 0.287, 4.2, 0.33, 8.2], "550 to 600": [5.0, 0.283, 2.9, 0.3, 6.3], "600 to 650": [3.4, 0.274, 1.7, 0.29, 3.7], "650 to 700": [3.1, 0.288, 1.5, 0.28, 2.3], "700 to 750": [2.7, 0.28, 1.1, 0.24, 2.0], "750 to 800": [2.2, 0.197, 0.6, 0.15, 1.2], "800 to 850": [1.1, 0.136, 0.2, 0.08, 1.0], "850 to 900": [0.3, 0.126, 0.0, 0.05, 0.4]}}, "dielectric_response": {"method": "Perturbation theory in r²SCAN+rVV10 by our DFT code, on a shifted 2×2×2 mesh, with the ions' part from the harmonic modes at Γ. One soft mode can dominate that part in a cell, so these are medians over every cell.", "known_error": "These weren't themselves checked against measurements. In 356 oxide cells both constants were a median 2% above those of a method in VASP, whose static constant erred by about 25% against measured oxides. That one was 1.6 to 1.8 times too high for five of nine films with much La or Zr, and only 0.4 to 0.6 of the four highest measured constants, those of Nb₂O₅, SrTa₂O₆, LaLuO₃ and a bismuth borate.", "electronic_dielectric_constant": 5.17, "static_dielectric_constant": 28.8, "mean_born_charges_e": {"Bi": 4.34, "O": -2.65, "Ti": 4.9, "Zr": 5.33}}, "run_times": ["r²SCAN+rVV10 relaxation, perturbation theory with a field and Allen–Feldman sums in our DFT code, 6 runs (98 to 103 atoms): 566 to 751 s each on 16 vCPUs (AMD EPYC)."]}